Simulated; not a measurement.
{"formula": "V3IrPt2", "space_group": "P4/mmm", "property": "magnetic ordering temperature, exchange couplings and magnons", "method": {"name": "r²SCAN linear response, with a classical Monte Carlo", "program": "The DFT code and UppASD 6.0.2"}, "notes": ["The spins are turned slightly, with all the electrons free to relax, and the energy is mapped on E = −Σ J e·e over pairs of unit vectors, so a positive J favours parallel spins.", "The Curie–Weiss temperature is much rougher than an ordering temperature, and can have the wrong sign where couplings compete.", "A coupling's neighbours are the number of such pairs that an atom of its first site has, on average.", "An element's sites are numbered as they come in the structure.", "The values leave out spin–orbit coupling.", "The remaining notes are on the crystal's structure and ground state.", "r²SCAN can give a metal moments that are too large, or that the real one lacks, and can choose the wrong order."], "caution": "Some of these results are doubtful; see the notes after them.", "values": {"neel_temperature_K": 183, "mean_field_temperature_K": 344, "curie_weiss_temperature_K": -648, "model_keeps_the_order": true, "magnon_bandwidth_meV": 196, "fastest_magnon_speed_km_per_s": 54, "slowest_magnon_speed_km_per_s": 44, "mean_spins_with_what_they_induce_μB": {"V1": 1.02, "V2": 0.76}, "chief_couplings": [{"pair": "V1–V1", "distance_Å": 2.72, "neighbours": 4, "spins": "opposed", "J_meV": -33.3}, {"pair": "V1–V1", "distance_Å": 3.84, "neighbours": 4, "spins": "parallel", "J_meV": -16.0}, {"pair": "V2–V2", "distance_Å": 2.72, "neighbours": 4, "spins": "opposed", "J_meV": -11.7}, {"pair": "V2–V2", "distance_Å": 3.65, "neighbours": 1, "spins": "parallel", "J_meV": -2.2}, {"pair": "V2–V2", "distance_Å": 3.84, "neighbours": 4, "spins": "parallel", "J_meV": -2.4}, {"pair": "V2–V2", "distance_Å": 4.55, "neighbours": 4, "spins": "opposed", "J_meV": -2.1}, {"pair": "V2–V2", "distance_Å": 5.44, "neighbours": 4, "spins": "parallel", "J_meV": -2.9}, {"pair": "V1–V2", "distance_Å": 3.88, "neighbours": 2, "spins": "parallel", "J_meV": -2.1}, {"pair": "V1–V2", "distance_Å": 4.74, "neighbours": 8, "spins": "opposed", "J_meV": -3.1}]}, "structure": {"cell": {"a": 2.718, "c": 11.405}, "sites": [["V", "1a", 0, 0, 0], ["V", "2g", 0, 0, 0.34], ["Ir", "1d", 0.5, 0.5, 0.5], ["Pt", "2h", 0.5, 0.5, 0.1678]], "relaxed_in": "r²SCAN", "starting_structure": "a calculated one from the Alexandria database"}, "ground_state": {"method": "r²SCAN", "program": "dft", "energy_above_hull_meV_per_atom": 41, "magnetic_order": "antiferromagnetic", "kind_of_order_is_decided_in_this_method": null}, "notes_on_the_results": {"notes": ["The state that began with all its spins parallel has lost its moments, and lies 20 meV per spin above this order in r²SCAN, which is far less than parallel spins do in the model. So its spins don't follow the model, and none of these values can be relied on.", "In this calculation it is a metal.", "All of one atom's couplings add up to: V1 +101, V2 +54.1 meV. In such a sum each counts as positive where it favours this order. The model fades them out between 12 and 24 Å, and each sum is of the faded ones, though the chief couplings are given whole. In the model, parallel spins lie 107 meV per spin above this order, with the structure held.", "In the model this order is stable against every small turn, so no spiral, canting or other order lies lower.", "Moments this small change their size as they turn, which the model leaves out, so the temperatures may be wrong by a factor of two or more. Couplings that oppose this order cancel 54% of those that favour it. The Monte Carlo's figure is sensitive to errors in that share.", "The magnons are from linear spin-wave theory without anisotropy. The higher magnons would be broadened by the electrons' spin flips. The model holds these small moments at a fixed size, so its magnons may be far off.", "The response is on a k-mesh of 486 points, with a smearing of 0.1 eV.", "A metal's distant couplings converge slowly. In our test on 142 metals of up to 16 atoms, by the force theorem, a k-mesh 1.5 times as fine, with the couplings faded out by 36 Å, changed the mean-field temperature by a median 1%. It changed those stiffnesses and magnon speeds that we would give as values by a median 3%, and one in ten by over 14%, and it reversed the order's stability against small turns in 9 of the metals.", "The remaining notes are on the crystal's structure and ground state.", "Whether the kind of order is decided isn't given, since it didn't pass our checks.", "Another structure of this formula, one from Alexandria in space group Imma, lies 9 meV per atom below the crystal."]}, "run_times": {"this_property": ["r²SCAN single point (12 atoms, 100 k-points, spin-polarised, light settings): 13 s on 4 vCPUs (AMD EPYC).", "r²SCAN single point with exchange couplings (12 atoms, 486 k-points, spin-polarised): 15 min on 16 vCPUs (Intel Xeon).", "UppASD, classical Heisenberg Monte Carlo temperature scan with the model's ground state and spin waves (6 spins and 6,164 couplings per cell, supercells of some thousands of spins): 7.6 min on 4 vCPUs (Intel Xeon).", "Together these used 4.6 vCPU-hours."]}}